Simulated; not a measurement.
{"fragment": "CHCCHCHC", "formula": "C5H3", "face": "Cu(111)", "about": "Part of a network of reactions for the thermal atomic layer deposition of Cu on itself. The slab was cut from the crystal at rev-vdW-DF2's lattice (a = 3.608 Å), and is 6.2 Å thick, with its lowest 50% of atoms held. In rev-vdW-DF2's tests of this slab with Cl, CO and an adatom, a finer k-mesh than the energies' moved an energy of adsorption by up to 0.02 eV (1.4%), a wider cell (where the site was the same) by 0.03 eV (2.2%), and more held layers by 0.04 eV (3.0%), where the percentages are of those energies' mean size.", "method": "Plane-wave PAW DFT. rev-vdW-DF2 made the structures and vibrations, from starts that learned potentials proposed, and r²SCAN+rVV10, optB88-vdW and RPBE are single points on those structures. optB88-vdW is close kin to rev-vdW-DF2, so their agreement shows little, and RPBE has no dispersion, so it binds large fragments too weakly. A star marks what is adsorbed. Each fragment is alone in its cell on a clean face, where a film that grows is crowded and rough. Energies are electronic, with no zero-point energy unless they say so. The slab is Cu64, with its lowest 32 atoms held, in a cell of 0.90 nm² by 22.5 Å, with a dipole correction. Its k-mesh is 2×2 shifted for structures and 4×4 shifted for energies, which are extrapolated from a Gaussian smearing of 0.2 eV. Each energy had a search for lower electronic states. rev-vdW-DF2's also tested for a magnet, and the other methods have spin only where it found one. Free molecules and solids were relaxed in rev-vdW-DF2 too, in cells and meshes of their own, and each method has one cutoff for them and the slab. Atoms count as bonded within 1.22 times the sum of their covalent radii plus 0.1 Å, and hollows of different stacking aren't told apart. Wavenumbers are with the slab held still, so by the reduced mass the stretch of a bond to one of its atoms is too low, by up to about half where that atom is much the lighter.", "search": "The learned potential PET-MAD relaxed 112 starts, which were made by docking it at random sites. It then tried 96 changes to the lowest. Another learned potential relaxed 144 more starts. DFT relaxed 5 of the proposed structures.", "known_errors": ["Against 9 binding energies of H, O and small molecules on Ru, Rh and Ir, derived from measurements, the mean absolute error was 0.33 eV (29% of the mean size) in rev-vdW-DF2, 0.49 (43%) in r²SCAN+rVV10, 0.33 (29%) in optB88-vdW and 0.29 (25%) in RPBE. In rev-vdW-DF2, all of them were too strong. RPBE's error is mostly that of NH₃ and two alkanes, which it binds too weakly or not at all. In rev-vdW-DF2, 7 differences between them of over 0.2 eV (0.61 on average) were 25% off, and 100% had the right sign. So rev-vdW-DF2 missed our pass mark (0.2 eV and 25%, with differences under 50% off and 85% right in sign). Trends between faces are barely tested. No measured case had a halogen, a precursor or a large ligand, or was on Mo or a compound.", "A random 75 early fragments were searched again, about three times as hard and from another seed. In rev-vdW-DF2 that found a state over 0.1 eV lower (3% of a mean formation energy) in 6 of them, by at most 0.8 eV. The larger ones among them had had about 50 to 65 starts on PET-MAD, where later ones have 112."], "first_starts_that_became_something_else_on_PET-MAD": {"cyclo[CCHCCHCH]*": 4, "cyclo[C(CH)CCHCH]*": 2, "cyclo[CCH(CCH)CH]*": 1, "CCHCHCHC*": 1}, "formation_energy_eV": {"reaction": "5 CH4(g) → CHCCHCHC* + 8.5 H2(g)", "rev-vdW-DF2": 8.01, "r²SCAN+rVV10": 8.42, "optB88-vdW": 8.05, "RPBE": 9.58, "range": "1.57 eV, 18% of their mean size (0.41 eV without RPBE)", "signs": "agree"}, "in_rev-vdW-DF2": {"bonded": "C to 3 Cu (×3)", "bonds_to_the_slab_Å": {"C1–Cu(s)": [1.92, 1.93, 2.0], "C6–Cu(s)": [2.08, 2.17, 2.2], "C7–Cu(s)": [2.06, 2.08, 2.08]}, "own_bonds_Å": {"C1–C2": 1.41, "C2–H3": 1.1, "C2–C4": 1.39, "C4–H5": 1.1, "C4–C6": 1.43, "C6–C7": 1.39, "C7–H8": 1.1}, "bader_charge_e": -1.11, "bader_charges_e": {"C1": -0.53, "C2": -0.01, "H3": 0.05, "C4": 0.0, "H5": 0.03, "C6": -0.31, "C7": -0.41, "H8": 0.06}, "work_function_eV": {"clean": 5.02, "with_it": 4.49}, "d_band_centre_of_the_bonded_atoms_when_clean_eV": -2.44, "largest_move_of_a_slab_atom_Å": 0.17, "wavenumbers_cm-1": "112 180 254 272 311 350 355 385 457 510 678 703 745 872 934 1038 1118 1129 1281 1382 1388 2956 3012 3029", "poses_and_their_eV_above_it_on_the_structures_mesh": [["C to 3 Cu (×3)", 0.0], ["C to 3 Cu (×3)", 0.04], ["C to 3 Cu (×2); C to 2 Cu", 0.2], ["C to 3 Cu; C to 1 Cu; C to 2 Cu", 0.34], ["C to 3 Cu; C to 1 Cu (×2); C to 2 Cu (×2)", 0.54]], "structure_Å": "C1 0.00 0.00 1.28; C2 0.51 0.29 2.57; H3 -0.04 -0.05 3.45; C4 1.70 0.99 2.71; H5 2.10 1.20 3.71; C6 2.42 1.43 1.56; C7 3.64 2.10 1.50; H8 4.15 2.40 2.43; Cu(s) -0.09 -1.54 0.13; Cu(s) -1.37 0.70 0.14; Cu(s) 1.28 0.75 -0.05; Cu(s) 2.40 3.03 0.09; Cu(s) 3.82 0.59 0.08; Cu(s) 4.95 2.87 0.10"}, "run_times": ["a search for a fragment's poses with the learned potential PET-MAD (72 atoms): 526 s on 16 vCPUs (Intel Xeon).", "relaxations with a learned potential, and not DFT (72 atoms): 21 s on one shared H100.", "rev-vdW-DF2 relaxation of a slab, 6 runs (64 to 72 atoms): 33 to 240 s each on 16 vCPUs (AMD EPYC, Intel Xeon).", "rev-vdW-DF2 single point on a slab, with a search for lower electronic states, 3 runs (64 to 72 atoms): 61 to 381 s each on 16 vCPUs (AMD EPYC, Intel Xeon).", "r²SCAN+rVV10 single point on a slab, with a search for lower electronic states, 2 runs (64 to 72 atoms): 156 to 216 s each on 16 vCPUs (AMD EPYC).", "optB88-vdW single point on a slab, with a search for lower electronic states, 2 runs (64 to 72 atoms): 51 to 65 s each on 16 vCPUs (AMD EPYC).", "RPBE single point on a slab, with a search for lower electronic states, 2 runs (64 to 72 atoms): 42 to 66 s each on 16 vCPUs (AMD EPYC).", "rev-vdW-DF2 force constants of an adsorbate by finite differences in the DFT code, 2 runs (72 atoms): 482 to 1,237 s each on 16 vCPUs (Intel Xeon)."]}